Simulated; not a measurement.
{"formula": "La4Se7S", "space_group": "P1", "property": "orbital make-up of the electronic states", "method": {"name": "r²SCAN+rVV10, with Löwdin's projections of the states", "program": "our DFT code", "known_error": "In our tests on 61 crystals, our DFT code and VASP agreed within 0.05 eV on a centre and 1 point on a share nine times in ten, but another choice of orbitals often changes a share by 10 to 60% of itself, and typically moves a centre by 0.1 eV, or by 0.3 for an early metal's d and 0.7 for a metal's p."}, "notes": ["Our DFT code projects the states on free atoms' orbitals, made orthogonal by Löwdin's method, and our own script averages over energy, so counts and shares are approximate.", "A shell's centre is the mean energy of the middle 80% of its filled states, over all its element's atoms, and its marks are the means around their 10% and 90% points. Its count includes its share of the bonds, so a formally empty shell has one too.", "Energies are from the valence-band top, and states are counted down to −12 eV, or −17 for La 5d, Se 4p and S 3p. A shell may have gaps between its marks, so its centre is a mean and needn't be a level. Weight in a distant band can pull a mark far out, and the centre too.", "The shares of the highest filled and the lowest empty state are means over any states that are degenerate with them. Those within 0.3 eV can differ, since a flatter band nearby can outweigh that state.", "The rest of the states lies in shells that aren't named, such as most elements' outer s, or in no orbital, as between the atoms. Most metals' empty p shells aren't projected on, so their neighbours' counts and shares take in part of that weight.", "The d shell of La is wide enough to take in part of the neighbours' states, so its weight in the filled states can be too high.", "The f shell of La is empty in the free atom, so its count is mixed in from other states, and its weight in the filled states depends much on the projection.", "r²SCAN puts the empty f levels of La too low, so their share of the lowest empty states can be too high.", "These states are calculated without spin–orbit coupling, which would split Se 4p."], "caution": "The crystal's structure or ground state is in some doubt; see the notes after the results.", "values": {"filled_shells": {"La 5d": {"electrons_per_atom": 1.8, "centre_eV": null, "lower_mark_eV": null, "upper_mark_eV": -1.9}, "La 4f": {"electrons_per_atom": 0.2, "centre_eV": -2.07, "lower_mark_eV": -3.6, "upper_mark_eV": -1.0}, "Se 4p": {"electrons_per_atom": 4.4, "centre_eV": -2.9, "lower_mark_eV": -5.0, "upper_mark_eV": -1.3}, "S 3p": {"electrons_per_atom": 4.7, "centre_eV": -2.75, "lower_mark_eV": -3.9, "upper_mark_eV": -1.7}}, "shares_within_0.3_eV_of_the_valence_band_top_percent": {"Se 4p": 85, "La 5d": 5, "La 4f": 5, "S 3p": 1, "the rest": 5}, "shares_within_0.3_eV_of_the_conduction_band_bottom_percent": {"La 5d": 86, "La 4f": 5, "Se 4p": 2, "the rest": 6}, "shares_of_the_highest_filled_state_percent": {"Se 4p": 84, "La 4f": 5, "La 5d": 5, "S 3p": 1, "the rest": 5}, "shares_of_the_lowest_empty_state_percent": {"La 5d": 90, "La 4f": 3, "Se 4p": 1, "the rest": 6}}, "structure": {"cell": {"a": 4.236, "b": 8.482, "c": 8.53, "alpha": 89.85, "beta": 89.99, "gamma": 89.98}, "sites": [["La", "1a", 0, 0, 0], ["La", "1a", 0.0504, 0.5001, 0.9901], ["La", "1a", 0.4929, 0.2509, 0.5527], ["La", "1a", 0.5628, 0.7401, 0.5527], ["Se", "1a", 0.0188, 0.9987, 0.6403], ["Se", "1a", 0.1042, 0.7542, 0.2766], ["Se", "1a", 0.459, 0.9887, 0.2742], ["Se", "1a", 0.5191, 0.2483, 0.9088], ["Se", "1a", 0.5349, 0.7473, 0.9086], ["Se", "1a", 0.5988, 0.49, 0.2709], ["Se", "1a", 0.9531, 0.2584, 0.277], ["S", "1a", 0.0377, 0.499, 0.6393]], "relaxed_in": "r²SCAN+rVV10", "starting_structure": "a calculated one from the Materials Project"}, "ground_state": {"method": "r²SCAN+rVV10", "program": "our DFT code", "energy_above_hull_meV_per_atom": 4, "magnetic_order": "none"}, "notes_on_the_results": {"notes": ["Part of La 5d lies far down, among the s bands, which pull its lower mark down to −11.8 eV, and can pull its centre too, which comes out at −3.86 eV, so neither is given as a value.", "The remaining notes are on the crystal's structure and ground state.", "In r²SCAN+rVV10, a gap as narrow as this crystal's is often half the real one, or less."]}, "run_times": {"this_property": ["Our DFT code, r²SCAN+rVV10 single point with density of states (12 atoms, 112 k-points, 637-point k-mesh for the density of states): 1.9 min on 16 vCPUs (AMD EPYC)."]}}